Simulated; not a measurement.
{"formula": "Ba0.75Ca0.25Al4", "space_group": "I4/mmm", "property": "random alloy", "of": {"alloy": "Ba1-xCaxAl4", "x": 0.25}, "method": {"name": "r²SCAN on a special quasirandom cell of 80 atoms, at 0 K and without the entropy of mixing", "program": "The DFT code, and icet 4.0 for the arrangement", "known_error": "We have no test on such alloys, and in our tests on eight alloys of two metals, the mixing energy missed the measured or fitted one by 17 meV per atom on average, and by 48 in Cu–Au."}, "notes": ["In our tests two codes' mixing energies differed by up to 1.3 meV per atom, which here would be 0.03 eV in the interaction parameter.", "Neither end member was found to have moments, and the cell was calculated without spin.", "The cell holds only 4 Ca atoms, so it is a rough stand-in for a random alloy.", "The distances are means over each shared site's 16 nearest atoms.", "The formation energy is relative to bcc Ba, fcc Ca and fcc Al."], "values": {"mixing_energy_meV_per_atom": 4.9, "interaction_parameter_eV_per_shared_site": 0.131, "formation_energy_eV_per_atom": -0.26, "density_g_per_cm3": 3.19, "volume_Å3_per_atom": 22.98, "volume_above_vegards_law_percent": 0.0, "mean_nearest_neighbour_distances_Å": {"Ba–Al": 3.55, "Ca–Al": 3.5}}, "structure": {"cell": {"a": 4.513, "c": 11.281}, "sites": [[{"Ba": 0.75, "Ca": 0.25}, "2a", 0, 0, 0], ["Al", "4d", 0, 0.5, 0.25], ["Al", "4e", 0, 0, 0.3819]], "relaxed_in": "r²SCAN", "starting_structure": "one between the relaxed BaAl4 and CaAl4, both begun in the structure of BaAl4, which is a calculated one from the Materials Project"}, "ground_state": {"method": "r²SCAN", "program": "dft", "energy_above_hull_meV_per_atom": 5}, "notes_on_the_results": {"notes": ["The mixing energy takes the end members on the cell's own k-points, and would be 4.7 meV per atom with them on their usual meshes. In our tests on small cells of metals, the k-points left errors of up to 4 meV per atom in the mixing energy.", "The structure is the supercell's average, in BaAl4's symmetry, and the atoms lie up to 0.12 Å from its sites. A learned potential took the relaxation's first steps, and DFT finished it."]}, "run_times": {"this_property": ["r²SCAN single point, 4 runs (5 atoms): from 4 s (256 k-points, light settings) to 9 s (256 k-points, spin-polarised, light settings) on 4 vCPUs, summing to 25 s.", "r²SCAN relaxation (5 atoms, 400 k-points, 5 steps): 9 s on 4 vCPUs (Intel Xeon 6975P-C).", "r²SCAN single point with band energies, 3 runs (5 atoms, 400 k-points): from 5 s (bands at 153 k-points) to 8 s (bands at 73 k-points) on 4 vCPUs, summing to 18 s.", "r²SCAN single point with band energies (5 atoms, 400 k-points, bands at 548 k-points): 9 s on 16 vCPUs (Intel Xeon).", "The learned potential PET-MAD, first guess at the structure, which DFT may not use (5 atoms): 10 s on 4 vCPUs (AMD EPYC).", "r²SCAN single point, 4 runs (5 atoms): from 5 s (288 k-points, light settings) to 7 s (288 k-points, spin-polarised, light settings) on 4 vCPUs (AMD EPYC), summing to 26 s.", "r²SCAN single point, 3 runs: from 11 s (5 atoms, 960 k-points) to 2.4 min (80 atoms, 60 k-points) on 16 vCPUs (AMD EPYC), summing to 2.8 min.", "r²SCAN relaxation, 2 runs (5 atoms, 5 steps): 7 s (400 k-points) and 11 s (864 k-points) on 4 vCPUs (AMD EPYC).", "r²SCAN relaxation (80 atoms, 3×3×3 k-mesh, 4 steps): 2.0 min on 16 vCPUs (AMD EPYC).", "r²SCAN single point with band energies, 3 runs (5 atoms, 512 k-points): from 6 s (bands at 51 k-points) to 11 s (bands at 184 k-points) on 4 vCPUs (AMD EPYC), summing to 24 s.", "r²SCAN single point with band energies (5 atoms, 512 k-points, bands at 626 k-points): 7 s on 16 vCPUs (AMD EPYC).", "The learned potential PET-MAD, relaxations of the shaken end members, with the choice of their supercell, 2 runs: 36 s (80 atoms) and 51 s (125 atoms) on 4 vCPUs (AMD EPYC).", "HSE06 single point with band energies, 2 runs (5 atoms, 147 k-points, bands at 7 k-points): 8 s each on 16 vCPUs (AMD EPYC).", "icet and the learned potential PET-MAD, search for a special quasirandom structure, and its relaxation to start DFT from (80 atoms): 35 s on 4 vCPUs (AMD EPYC).", "Together these used 1.7 vCPU-hours.", "Its runs, timed or not, include those on its pure end members."]}}